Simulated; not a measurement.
{"formula": "Ca4CuAu3", "space_group": "Pmm2", "property": "electric field gradients and quadrupole couplings", "method": {"name": "r²SCAN", "program": "dft", "known_error": "These runs use's own PAW data, which differ from the ground state's."}, "notes": ["The gradients are for atoms at rest. Vzz is the tensor's principal value of largest size. A coupling is the size of eQVzz/h, for the isotope's tabulated quadrupole moment Q (Stone, IAEA, INDC(NDS)-0833, 2021). A site's number counts its element's sites in the structure's order.", "Spin–orbit coupling is left out, which can move the gradients at and beside Au. In our tests it moved some heavy elements' by next to nothing, and Bi's in Bi₂Se₃ by over half."], "caution": "Some of these results are doubtful; see the notes after them.", "structure": {"cell": {"a": 4.061, "b": 4.485, "c": 10.937}, "sites": [["Ca", "1a", 0, 0, 0], ["Ca", "1b", 0, 0.5, 0.285], ["Ca", "1c", 0.5, 0, 0.5024], ["Ca", "1d", 0.5, 0.5, 0.7817], ["Cu", "1a", 0, 0, 0.7059], ["Au", "1b", 0, 0.5, 0.576], ["Au", "1c", 0.5, 0, 0.2232], ["Au", "1d", 0.5, 0.5, 0.0601]], "relaxed_in": "r²SCAN", "starting_structure": "a calculated one from the Alexandria database"}, "values": {"sites": {"Ca1": {"Vzz_1e21_V_per_m2": 1.19, "asymmetry": 0.26, "isotope": "43Ca", "quadrupole_coupling_size_MHz": 1.18, "highest_NQR_line_MHz": 0.25}, "Ca2": {"Vzz_1e21_V_per_m2": 0.72, "asymmetry": 0.54, "isotope": "43Ca", "quadrupole_coupling_size_MHz": 0.706, "highest_NQR_line_MHz": 0.147}, "Ca3": {"Vzz_1e21_V_per_m2": -0.53, "asymmetry": 0.25, "isotope": "43Ca", "quadrupole_coupling_size_MHz": 0.526, "highest_NQR_line_MHz": 0.112}, "Ca4": {"Vzz_1e21_V_per_m2": 0.98, "asymmetry": 0.04, "isotope": "43Ca", "quadrupole_coupling_size_MHz": 0.962, "highest_NQR_line_MHz": 0.206}, "Cu": {"Vzz_1e21_V_per_m2": -3.67, "asymmetry": 0.81, "isotope": "63Cu", "quadrupole_coupling_size_MHz": 19.5, "highest_NQR_line_MHz": 10.8}, "Au1": {"Vzz_1e21_V_per_m2": 16.8, "asymmetry": 0.88, "Vzz_axis": "along a", "isotope": "197Au", "quadrupole_coupling_size_MHz": 223, "highest_NQR_line_MHz": 125}, "Au2": {"Vzz_1e21_V_per_m2": 13.9, "asymmetry": 0.49, "Vzz_axis": "along a", "isotope": "197Au", "quadrupole_coupling_size_MHz": 184, "highest_NQR_line_MHz": 95.5}, "Au3": {"Vzz_1e21_V_per_m2": 13.6, "asymmetry": 0.46, "Vzz_axis": "along a", "isotope": "197Au", "quadrupole_coupling_size_MHz": 180, "highest_NQR_line_MHz": 93.4}}}, "ground_state": {"method": "r²SCAN", "program": "dft", "energy_above_hull_meV_per_atom": 22, "magnetic_order": "none"}, "notes_on_the_results": {"notes": ["By Löwdin's projections in the DFT code, Au1's d orbitals hold 9.70 electrons, and dxy + dx²−y² − (dxz + dyz)/2 − dz² is −0.01, with z along the axis of Vzz; Au2's d orbitals hold 9.71 electrons, and dxy + dx²−y² − (dxz + dyz)/2 − dz² is −0.01, with z along the axis of Vzz; Au3's d orbitals hold 9.71 electrons, and dxy + dx²−y² − (dxz + dyz)/2 − dz² is −0.01, with z along the axis of Vzz. These counts move charge from anions to cations, so they compare only between sites with like neighbours, and to about 0.03 electron. A positive imbalance makes Vzz more positive, but uneven p orbitals, which aren't counted, often outweigh it.", "The gradient at Au1, Au2 and Au3 is less sure than the known error says. Those of linear gold(I) were 11 to 38% too small, and those of square-planar gold(III) up to 1.9 mm/s off, most of all where the measured one is near zero.", "At Ca1, Ca2, Ca3, Ca4 and Cu, a coarser mesh of k-points may change the gradient by up to a quarter, or by 0.04 × 10²¹ V/m² where it is small.", "Where the asymmetry is near 1, Vzz's sign and axis say little."]}, "run_times": {"this_property": ["r²SCAN single point with electric field gradients (8 atoms, 1,920 k-points): 4.5 min on 4 vCPUs (Intel Xeon).", "r²SCAN single point with electric field gradients on a coarser k-mesh as a check (8 atoms, 880 k-points): 2.7 min on 4 vCPUs (Intel Xeon).", "r²SCAN single point (8 atoms, 432 k-points): 54 s on 4 vCPUs (AMD EPYC).", "Together these used 32 vCPU-minutes."]}}